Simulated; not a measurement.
{"formula": "NaNbO3", "space_group": "Pbcm", "property": "the band gap in LAK, TASK, mTASK or HLE17, semilocal stand-ins for a hybrid", "method": {"name": "a meta-GGA made for gaps, starting from the crystal as relaxed in r²SCAN", "program": "VASP 6.6.1", "settings": {"functional": "HLE17"}, "run_in": "HLE17", "in_general": "Each meta-GGA is self-consistent on the ground state's structure and magnetic order, without spin–orbit coupling. Against measured gaps, our mean signed errors for s–p semiconductors and for insulators over 4.5 eV were: TASK +0.1 and −0.5 eV, mTASK +0.4 and +0.5, LAK −0.2 and −2.4, HLE17 −0.3 and −1.7, and r²SCAN −0.6 and −2.5. All were low for oxides with empty d shells, and TASK averaged −0.7 in oxides and fluorides. VASP gives the levels, and our own scripts find the band edges. Any check in GPAW calls Libxc through a wrapper of our own for LAK and HLE17, and makes some of its PAW files afresh.", "caveats": ["HLE17's authors scaled its exchange and correlation empirically, partly to match semiconductors' measured band gaps, and this crystal may have been among those used."]}, "values": {"band_gap_in_HLE17_in_eV": 2.61, "excess_of_the_least_direct_gap_over_the_band_gap_in_HLE17_in_eV": 0}, "structure": {"cell": {"a": 5.503, "b": 5.579, "c": 15.452}, "sites": [["Na", "4c", 0.2582, 0.25, 0], ["Na", "4d", 0.2598, 0.2034, 0.25], ["Nb", "8e", 0.2438, 0.724, 0.1252], ["O", "4c", 0.6827, 0.25, 0], ["O", "4d", 0.1812, 0.7752, 0.25], ["O", "8e", 0.0411, 0.0449, 0.1079], ["O", "8e", 0.4579, 0.0337, 0.6428]], "relaxed_in": "r²SCAN", "starting_structure": "a measured one from the Crystallography Open Database"}, "notes_on_the_results": {"notes": ["Band gap in HLE17, by VASP, on the structure that r²SCAN gave: 2.61 eV, direct, at Γ.", "Band gap in r²SCAN itself, by our DFT code in the ground state: 2.91 eV, direct, at Γ."]}, "run_times": {"this_calculation": ["VASP, HLE17 ground state and band-edge search (40 atoms, 18 k-points): 27 min on 16 vCPUs (AMD EPYC)."]}}